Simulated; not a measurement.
{"material": "SrVO₃ on ZnO(000-1)", "family": "contacts to zinc oxide and gallium oxide", "design": {"semiconductor": "ZnO", "face": "(000-1)", "contact": "SrVO3"}, "name": "SrVO₃ on ZnO(000-1)", "semiconductor": "ZnO", "semiconductor_face": "(000-1)", "contact": "SrVO3", "contact_structure": "relaxed from COD 1512117", "contact_space_group": "Pm-3m", "spin": "none, so any magnetic order is left out", "terminating_element": null, "segregated_element": null, "method": "Periodic cells of alternating semiconductor and contact, each with two interfaces and its own orientation of the contact, which takes the strain. The learned potential PET-MAD chose each cell's endings and arrangement. Our DFT code then relaxed all but the semiconductor's middle in r²SCAN (PAW, 480 eV). A barrier joins r²SCAN's Fermi level to the bulk's HSE06 band edges through the electrostatic potential in that middle, with spin–orbit coupling in the valence edge. It is the named face's, and the interface energy is the mean of that face's and the opposite one's. The interface energy is against the bulk semiconductor and the strained contact, whose strain energy is the learned potential's, at the chemical potentials given, which are in the middle of any range that is left free, and against the pure element for any added atoms. That with no reservoir has each cell at the potentials that favour it least, of those that the two crystals allow. A relaxation has settled once its forces are under 0.12 eV/Å and the next step promises under 0.03 eV, or once they are under 0.35 eV/Å and two steps have gained under 0.03 eV.", "check_against_measurements": {"summary": "This method failed its comparison with measurements on such contacts. Against published electron barriers of 28 contacts on ZnO and β-Ga₂O₃, it was 0.57 eV off (root mean square), and 0.28 eV too low on average. The difference between two contacts was 0.75 eV off, which is worse than the 0.25 eV of predicting none, as it makes barriers vary with the metal far more than measured ones do. Compounds and interface energies are unchecked. That comparison came before the search was made to favour stoichiometric faces, and a rerun of most of its cases was still worse than predicting none. The calculated gaps of ZnO and β-Ga₂O₃ are only 2.50 and 4.19 eV, against a measured 3.35 (as quoted in Allen's thesis, University of Canterbury, 2008) and 4.88 (as quoted by Mock et al., Physical Review B 96, 245205, 2017), so hole barriers are probably too low. So these values are this method's, and aren't known to be a real contact's.", "properties": {}}, "notes": ["on this polar face the barrier is rough, as the potential's slope in the semiconductor's middle is followed in a straight line to the face", "every interface is clean and at 0 K; the search lets the outer 3 to 4 Å of each crystal mix, which for a reactive metal can take up most or all of the contact, as that may be only 11 Å thick", "the search is short and can miss the lowest arrangement, and the barriers have no image lowering or band bending", "the k-mesh is shifted to leave out the zone's centre, so states at a band's very edge aren't sampled; a negative barrier means that the Fermi level lies in the band, and its size is rough", "VASP supplied the band edges' small steps from the k-mesh to the true extrema, and the spin–orbit shift", "the search could add or remove outer atoms, so the element that meets the contact needn't be the one that usually ends this face"], "caution": "Some of these results are doubtful; see the notes after them.", "electron_barrier_eV": 1.77, "hole_barrier_eV": 0.73, "hse06_band_gap_eV": 2.5, "interface_energy_J_per_m2": 0.75, "interface_energy_with_no_reservoir_J_per_m2": 1.44, "values_are": "means over the cells", "cells_without_a_result": 0, "barrier_standard_error_eV": 0.4, "barrier_standard_error_is": "from these cells' scatter", "chemical_potentials_against_the_elements_eV": {"Zn": -1.64, "O": -1.64, "Sr": -5.12, "V": -5.12}, "cells": [{"contact_face": "(100)", "contact_strains_percent": [3.6, -0.3], "area_angstrom2": 45.4, "formula": "O75Sr10V9Zn45", "electron_barrier_eV": 1.36, "hole_barrier_eV": 1.13, "interface_energy_J_per_m2": 0.81, "rough_electron_barrier_at_the_opposite_face_eV": -1.02, "k_mesh": [6, 4, 1], "largest_force_eV_per_angstrom": 0.12, "relaxation_settled": true, "thickest_mixed_layer_angstrom": 0.0, "contact_atoms": 49, "contact_atoms_over_3.6_angstrom_from_the_semiconductors": 37, "structure_from_the_learned_potential": {"lattice_angstrom": [[4.858, 2.805, 0.0], [-6.478, 5.61, 0.0], [1.703, -2.152, 36.878]], "species": ["O", "O", "O", "O", "O", "O", "V", "V", "V", "O", "O", "O", "Sr", "Zn", "Zn", "Zn", "O", "O", "O", "Zn", "O", "O", "Zn", "Zn", "Zn", "Zn", "O", "O", "O", "O", "O", "Zn", "Zn", "Zn", "Zn", "Zn", "Zn", "Zn", "O", "O", "O", "O", "O", "Zn", "Zn", "Zn", "Zn", "Zn", "O", "O", "O", "O", "O", "Zn", "Zn", "Zn", "Zn", "Zn", "O", "O", "O", "O", "O", "Zn", "Zn", "Zn", "Zn", "Zn", "O", "O", "O", "O", "O", "Zn", "Zn", "Zn", "Zn", "Zn", "O", "O", "O", "O", "O", "Zn", "Zn", "Zn", "Zn", "Zn", "O", "O", "O", "O", "O", "Zn", "Zn", "Zn", "Zn", "Zn", "O", "O", "O", "O", "O", "Sr", "Sr", "Sr", "O", "O", "O", "V", "V", "V", "O", "O", "O", "O", "O", "O", "Sr", "Sr", "Sr", "O", "O", "O", "V", "V", "V", "O", "O", "O", "O", "O", "O", "Sr", "Sr", "Sr", "O", "O", "O"], "cartesian_positions_angstrom": [[1.247, 1.046, -14.427], [-4.044, 4.264, -14.405], [3.659, 2.505, -14.32], [-1.56, 5.582, -14.401], [-0.081, 3.36, -14.426], [2.37, 4.738, -14.316], [-3.625, 5.91, -14.262], [-0.869, 1.381, -14.332], [0.074, 5.129, -14.25], [0.438, 5.122, -12.565], [-0.586, 1.537, -12.342], [-3.436, 6.231, -12.575], [1.628, 2.802, -12.646], [0.03, 5.646, -10.76], [-3.195, 5.625, -10.765], [-0.07, 0.148, -10.892], [-0.072, 3.759, -10.057], [3.17, 3.706, -9.981], [-1.567, 6.668, -10.246], [-1.53, 2.68, -10.891], [-3.114, 3.732, -10.248], [1.597, 0.879, -10.064], [1.532, 2.765, -9.734], [-1.613, 6.584, -8.243], [-3.205, 3.732, -8.243], [-4.842, 6.392, -8.019], [-1.662, 2.823, -7.453], [1.576, 2.786, -7.597], [0.014, 5.698, -7.556], [-1.626, 8.377, -7.455], [-3.161, 5.585, -7.559], [-0.13, 3.838, -8.01], [3.31, 3.786, -7.983], [-3.213, 5.605, -5.542], [-1.635, 2.819, -5.456], [0.007, 5.638, -5.541], [0.003, -0.017, -5.456], [1.608, 2.801, -5.528], [1.636, 0.938, -4.946], [-3.25, 3.756, -4.914], [-1.614, 6.53, -4.914], [3.226, 3.736, -4.935], [0.007, 3.758, -4.947], [1.619, 0.935, -2.929], [-3.239, 3.74, -2.929], [-1.619, 6.545, -2.929], [3.239, 3.74, -2.929], [0.0, 3.74, -2.929], [-3.239, 5.61, -2.296], [-1.619, 2.805, -2.296], [0.0, 5.61, -2.296], [0.0, 0.0, -2.296], [1.619, 2.805, -2.296], [-3.239, 5.61, -0.316], [-1.619, 2.805, -0.316], [0.0, 5.61, -0.316], [0.0, 0.0, -0.316], [1.619, 2.805, -0.316], [1.619, 0.935, 0.316], [-3.239, 3.74, 0.316], [-1.619, 6.545, 0.316], [3.239, 3.74, 0.316], [0.0, 3.74, 0.316], [1.619, 0.935, 2.296], [-3.239, 3.74, 2.296], [-1.619, 6.545, 2.296], [3.239, 3.74, 2.296], [0.0, 3.74, 2.296], [-3.239, 5.61, 2.929], [-1.619, 2.805, 2.929], [0.0, 5.61, 2.929], [0.0, 0.0, 2.929], [1.619, 2.805, 2.929], [-3.25, 5.603, 4.912], [-1.616, 2.792, 4.912], [-0.008, 5.598, 4.912], [-0.006, 0.004, 4.912], [1.632, 2.808, 4.909], [1.613, 0.941, 5.531], [-3.24, 3.728, 5.511], [-1.627, 6.545, 5.512], [3.24, 3.737, 5.568], [0.005, 3.726, 5.531], [-3.239, 3.707, 7.488], [-1.641, 6.549, 7.488], [1.601, 0.964, 7.51], [0.023, 3.698, 7.51], [3.251, 3.739, 7.564], [-0.022, 5.587, 8.066], [-3.264, 5.592, 8.065], [-6.458, 5.596, 8.156], [-1.616, 2.818, 8.155], [1.638, 2.808, 8.205], [-3.348, 5.516, 10.01], [-0.126, 5.545, 10.011], [-6.403, 5.547, 10.143], [-1.628, 2.884, 10.142], [1.735, 2.86, 10.22], [-1.728, 6.457, 10.698], [-3.359, 3.675, 10.7], [3.376, 3.81, 10.784], [0.055, 3.736, 10.876], [1.653, 0.968, 10.877], [-0.127, 1.788, 12.715], [0.866, 5.394, 12.831], [-2.985, 6.445, 12.828], [-5.506, 4.88, 13.178], [-1.746, 3.98, 13.184], [2.049, 3.039, 13.207], [-5.363, 4.986, 14.863], [-1.588, 4.057, 14.871], [2.213, 3.132, 14.911], [1.546, 1.152, 15.01], [0.167, 3.54, 15.019], [-3.608, 4.464, 15.026], [-1.16, 5.834, 15.029], [3.959, 2.592, 15.022], [-2.235, 2.105, 15.027], [-0.31, 1.679, 16.838], [-3.023, 6.339, 16.842], [0.754, 5.402, 16.85], [2.061, 3.039, 16.911], [-5.491, 4.912, 16.918], [-1.72, 3.978, 16.935], [2.049, 3.046, 18.776], [-5.504, 4.912, 18.722], [-1.726, 3.963, 18.76], [1.527, 1.174, 18.785], [-1.17, 5.861, 18.783], [-2.253, 2.117, 18.788], [0.188, 3.504, 18.785], [3.966, 2.576, 18.774], [-3.604, 4.442, 18.798], [-0.427, 1.59, 20.645], [-3.104, 6.292, 20.603], [0.626, 5.354, 20.651], [2.112, 3.066, 20.668], [-5.482, 4.93, 20.691], [-1.661, 4.004, 20.681]]}, "structure_relaxed_in_r2scan": {"lattice_angstrom": [[4.858, 2.805, 0.0], [-6.478, 5.61, 0.0], [1.715, -2.146, 36.904]], "species": ["O", "O", "O", "O", "O", "O", "V", "V", "V", "O", "O", "O", "Sr", "Zn", "Zn", "Zn", "O", "O", "O", "Zn", "O", "O", "Zn", "Zn", "Zn", "Zn", "O", "O", "O", "O", "O", "Zn", "Zn", "Zn", "Zn", "Zn", "Zn", "Zn", "O", "O", "O", "O", "O", "Zn", "Zn", "Zn", "Zn", "Zn", "O", "O", "O", "O", "O", "Zn", "Zn", "Zn", "Zn", "Zn", "O", "O", "O", "O", "O", "Zn", "Zn", "Zn", "Zn", "Zn", "O", "O", "O", "O", "O", "Zn", "Zn", "Zn", "Zn", "Zn", "O", "O", "O", "O", "O", "Zn", "Zn", "Zn", "Zn", "Zn", "O", "O", "O", "O", "O", "Zn", "Zn", "Zn", "Zn", "Zn", "O", "O", "O", "O", "O", "Sr", "Sr", "Sr", "O", "O", "O", "V", "V", "V", "O", "O", "O", "O", "O", "O", "Sr", "Sr", "Sr", "O", "O", "O", "V", "V", "V", "O", "O", "O", "O", "O", "O", "Sr", "Sr", "Sr", "O", "O", "O"], "cartesian_positions_angstrom": [[1.233, 1.052, -14.452], [-4.07, 4.269, -14.418], [3.664, 2.491, -14.352], [-1.572, 5.552, -14.421], [-0.085, 3.341, -14.456], [2.364, 4.731, -14.343], [-3.647, 5.91, -14.298], [-0.869, 1.372, -14.379], [0.062, 5.104, -14.296], [0.424, 5.101, -12.595], [-0.61, 1.519, -12.343], [-3.458, 6.235, -12.599], [1.626, 2.806, -12.69], [0.036, 5.645, -10.808], [-3.19, 5.625, -10.81], [-0.073, 0.153, -10.928], [-0.069, 3.757, -10.063], [3.181, 3.708, -9.965], [-1.562, 6.671, -10.273], [-1.525, 2.668, -10.928], [-3.102, 3.729, -10.274], [1.6, 0.87, -10.067], [1.543, 2.764, -9.751], [-1.616, 6.587, -8.28], [-3.203, 3.726, -8.28], [-4.844, 6.377, -8.04], [-1.668, 2.828, -7.444], [1.57, 2.779, -7.598], [0.012, 5.702, -7.562], [-1.625, 8.366, -7.444], [-3.156, 5.578, -7.562], [-0.141, 3.84, -8.038], [3.318, 3.788, -7.987], [-3.209, 5.603, -5.56], [-1.636, 2.821, -5.46], [0.008, 5.64, -5.56], [0.006, -0.022, -5.46], [1.606, 2.797, -5.548], [1.641, 0.935, -4.939], [-3.253, 3.757, -4.904], [-1.613, 6.524, -4.905], [3.225, 3.732, -4.928], [0.01, 3.759, -4.939], [1.619, 0.935, -2.929], [-3.239, 3.74, -2.929], [-1.619, 6.545, -2.929], [3.239, 3.74, -2.929], [0.0, 3.74, -2.929], [-3.239, 5.61, -2.296], [-1.619, 2.805, -2.296], [0.0, 5.61, -2.296], [0.0, 0.0, -2.296], [1.619, 2.805, -2.296], [-3.239, 5.61, -0.316], [-1.619, 2.805, -0.316], [0.0, 5.61, -0.316], [0.0, 0.0, -0.316], [1.619, 2.805, -0.316], [1.619, 0.935, 0.316], [-3.239, 3.74, 0.316], [-1.619, 6.545, 0.316], [3.239, 3.74, 0.316], [0.0, 3.74, 0.316], [1.619, 0.935, 2.296], [-3.239, 3.74, 2.296], [-1.619, 6.545, 2.296], [3.239, 3.74, 2.296], [0.0, 3.74, 2.296], [-3.239, 5.61, 2.929], [-1.619, 2.805, 2.929], [0.0, 5.61, 2.929], [0.0, 0.0, 2.929], [1.619, 2.805, 2.929], [-3.247, 5.605, 4.919], [-1.612, 2.794, 4.918], [-0.005, 5.6, 4.919], [-0.004, 0.007, 4.918], [1.636, 2.812, 4.915], [1.615, 0.944, 5.524], [-3.236, 3.729, 5.506], [-1.624, 6.547, 5.506], [3.243, 3.739, 5.566], [0.008, 3.727, 5.524], [-3.233, 3.711, 7.492], [-1.636, 6.554, 7.493], [1.605, 0.971, 7.512], [0.029, 3.7, 7.513], [3.257, 3.745, 7.574], [-0.017, 5.589, 8.053], [-3.26, 5.596, 8.051], [-6.451, 5.6, 8.147], [-1.609, 2.824, 8.149], [1.643, 2.812, 8.199], [-3.342, 5.527, 10.005], [-0.114, 5.551, 10.008], [-6.394, 5.554, 10.147], [-1.617, 2.894, 10.149], [1.74, 2.865, 10.227], [-1.722, 6.463, 10.68], [-3.352, 3.681, 10.684], [3.384, 3.816, 10.771], [0.062, 3.745, 10.866], [1.66, 0.971, 10.866], [-0.119, 1.785, 12.725], [0.875, 5.414, 12.838], [-2.956, 6.434, 12.837], [-5.548, 4.875, 13.194], [-1.771, 3.946, 13.197], [2.042, 3.032, 13.215], [-5.332, 5.007, 14.887], [-1.553, 4.065, 14.89], [2.249, 3.147, 14.922], [1.565, 1.144, 14.991], [0.168, 3.56, 14.989], [-3.618, 4.475, 14.997], [-1.16, 5.819, 15.005], [3.959, 2.618, 15.02], [-2.22, 2.093, 15.024], [-0.296, 1.684, 16.838], [-3.002, 6.342, 16.838], [0.767, 5.408, 16.846], [2.029, 3.027, 16.874], [-5.508, 4.898, 16.88], [-1.734, 3.964, 16.889], [2.059, 3.044, 18.771], [-5.489, 4.917, 18.735], [-1.718, 3.964, 18.762], [1.524, 1.167, 18.773], [-1.176, 5.844, 18.765], [-2.256, 2.111, 18.769], [0.18, 3.502, 18.775], [3.948, 2.577, 18.755], [-3.606, 4.441, 18.777], [-0.438, 1.584, 20.646], [-3.095, 6.292, 20.578], [0.626, 5.342, 20.645], [2.1, 3.071, 20.675], [-5.495, 4.916, 20.668], [-1.672, 3.988, 20.679]]}}, {"contact_face": "(111)", "contact_strains_percent": [3.6, 3.6], "area_angstrom2": 27.3, "formula": "O46Sr6V6Zn27", "electron_barrier_eV": 2.17, "hole_barrier_eV": 0.33, "interface_energy_J_per_m2": 0.69, "rough_electron_barrier_at_the_opposite_face_eV": -0.37, "k_mesh": [6, 6, 1], "largest_force_eV_per_angstrom": 0.092, "relaxation_settled": true, "thickest_mixed_layer_angstrom": 0.0, "contact_atoms": 30, "contact_atoms_over_3.6_angstrom_from_the_semiconductors": 23, "structure_from_the_learned_potential": {"lattice_angstrom": [[4.858, 2.805, 0.0], [-4.858, 2.805, 0.0], [-0.079, -2.269, 40.111]], "species": ["Sr", "O", "O", "O", "V", "O", "O", "Sr", "V", "O", "O", "O", "Zn", "Zn", "Zn", "O", "O", "O", "Zn", "Zn", "Zn", "O", "O", "O", "Zn", "Zn", "Zn", "O", "O", "O", "Zn", "Zn", "Zn", "O", "O", "O", "Zn", "Zn", "Zn", "O", "O", "O", "Zn", "Zn", "Zn", "O", "O", "O", "Zn", "Zn", "Zn", "O", "O", "O", "Zn", "Zn", "O", "O", "Zn", "O", "Zn", "O", "Zn", "O", "Zn", "O", "O", "Sr", "O", "V", "O", "O", "O", "Sr", "V", "O", "O", "O", "Sr", "V", "O", "O", "O", "Sr", "V"], "cartesian_positions_angstrom": [[-1.635, 4.627, -17.269], [0.887, 3.237, -17.161], [-4.006, 3.206, -17.109], [-1.523, 1.844, -16.836], [1.625, 4.616, -16.34], [-1.941, 4.643, -14.917], [1.292, 4.532, -14.749], [0.139, 1.92, -14.392], [-1.667, 4.675, -13.227], [4.422, 2.956, -12.731], [-1.301, 3.089, -12.699], [1.705, 2.365, -12.563], [0.006, 0.036, -10.764], [-1.6, 2.801, -10.734], [1.604, 2.807, -10.637], [0.006, 3.78, -10.119], [3.237, 3.761, -10.113], [-3.234, 3.706, -10.105], [-0.001, 3.757, -8.123], [3.245, 3.751, -8.119], [-3.238, 3.731, -8.115], [1.62, 2.808, -7.53], [-1.611, 2.814, -7.511], [-0.002, 0.009, -7.505], [-1.618, 2.808, -5.523], [-0.001, 0.003, -5.519], [1.619, 2.808, -5.537], [1.621, 0.941, -4.913], [-1.622, 0.938, -4.912], [0.003, 3.742, -4.912], [1.619, 0.935, -2.929], [-1.619, 0.935, -2.929], [0.0, 3.74, -2.929], [-1.619, 2.805, -2.296], [0.0, 0.0, -2.296], [1.619, 2.805, -2.296], [-1.619, 2.805, -0.316], [0.0, 0.0, -0.316], [1.619, 2.805, -0.316], [1.619, 0.935, 0.316], [-1.619, 0.935, 0.316], [0.0, 3.74, 0.316], [1.619, 0.935, 2.296], [-1.619, 0.935, 2.296], [0.0, 3.74, 2.296], [-1.619, 2.805, 2.929], [0.0, 0.0, 2.929], [1.619, 2.805, 2.929], [-1.622, 2.803, 4.918], [-0.001, -0.006, 4.917], [1.62, 2.803, 4.918], [1.617, 0.934, 5.523], [-1.618, 0.933, 5.521], [-0.001, 3.735, 5.525], [-0.002, 3.721, 7.521], [-3.255, 3.742, 7.518], [-0.002, 5.591, 8.118], [1.633, 2.809, 8.114], [-1.607, 0.936, 7.515], [-1.636, 2.807, 8.111], [1.705, 2.85, 10.106], [3.299, 3.774, 10.76], [-1.714, 2.852, 10.101], [1.551, 0.968, 10.747], [-0.001, 5.495, 10.111], [-0.004, 3.653, 10.74], [4.96, 2.774, 14.104], [-0.025, 1.847, 12.45], [-1.061, 3.158, 14.4], [-0.476, 4.508, 15.209], [0.616, 1.064, 16.528], [3.095, 2.295, 16.302], [0.704, 3.829, 16.384], [-1.92, 2.065, 16.423], [1.386, 2.197, 17.462], [-0.122, 2.397, 18.637], [2.347, 3.709, 18.587], [2.289, 0.927, 18.569], [4.657, 2.272, 18.527], [-1.77, 2.336, 19.687], [-3.412, 2.32, 20.75], [-0.994, 3.78, 20.84], [-0.956, 0.933, 20.833], [1.485, 2.355, 20.599], [4.754, 2.357, 21.799]]}, "structure_relaxed_in_r2scan": {"lattice_angstrom": [[4.858, 2.805, 0.0], [-4.858, 2.805, 0.0], [-0.073, -2.268, 40.113]], "species": ["Sr", "O", "O", "O", "V", "O", "O", "Sr", "V", "O", "O", "O", "Zn", "Zn", "Zn", "O", "O", "O", "Zn", "Zn", "Zn", "O", "O", "O", "Zn", "Zn", "Zn", "O", "O", "O", "Zn", "Zn", "Zn", "O", "O", "O", "Zn", "Zn", "Zn", "O", "O", "O", "Zn", "Zn", "Zn", "O", "O", "O", "Zn", "Zn", "Zn", "O", "O", "O", "Zn", "Zn", "O", "O", "Zn", "O", "Zn", "O", "Zn", "O", "Zn", "O", "O", "Sr", "O", "V", "O", "O", "O", "Sr", "V", "O", "O", "O", "Sr", "V", "O", "O", "O", "Sr", "V"], "cartesian_positions_angstrom": [[-1.632, 4.636, -17.281], [0.879, 3.242, -17.145], [-4.027, 3.205, -17.074], [-1.537, 1.827, -16.845], [1.614, 4.616, -16.322], [-1.935, 4.63, -14.913], [1.286, 4.505, -14.724], [0.149, 1.934, -14.419], [-1.66, 4.675, -13.23], [4.424, 2.966, -12.733], [-1.286, 3.092, -12.691], [1.71, 2.357, -12.561], [0.01, 0.039, -10.78], [-1.598, 2.798, -10.743], [1.602, 2.808, -10.644], [0.008, 3.783, -10.117], [3.238, 3.76, -10.112], [-3.233, 3.703, -10.104], [-0.001, 3.759, -8.123], [3.245, 3.751, -8.119], [-3.237, 3.729, -8.115], [1.62, 2.807, -7.532], [-1.61, 2.813, -7.511], [-0.003, 0.009, -7.504], [-1.617, 2.808, -5.519], [-0.0, 0.004, -5.514], [1.62, 2.807, -5.534], [1.621, 0.94, -4.921], [-1.623, 0.938, -4.921], [0.004, 3.742, -4.92], [1.619, 0.935, -2.929], [-1.619, 0.935, -2.929], [0.0, 3.74, -2.929], [-1.619, 2.805, -2.296], [0.0, 0.0, -2.296], [1.619, 2.805, -2.296], [-1.619, 2.805, -0.316], [0.0, 0.0, -0.316], [1.619, 2.805, -0.316], [1.619, 0.935, 0.316], [-1.619, 0.935, 0.316], [0.0, 3.74, 0.316], [1.619, 0.935, 2.296], [-1.619, 0.935, 2.296], [0.0, 3.74, 2.296], [-1.619, 2.805, 2.929], [0.0, 0.0, 2.929], [1.619, 2.805, 2.929], [-1.623, 2.805, 4.92], [-0.001, -0.006, 4.919], [1.62, 2.804, 4.92], [1.615, 0.934, 5.521], [-1.618, 0.934, 5.518], [-0.002, 3.735, 5.522], [-0.003, 3.721, 7.516], [-3.256, 3.743, 7.514], [-0.004, 5.591, 8.115], [1.632, 2.809, 8.109], [-1.608, 0.938, 7.511], [-1.637, 2.807, 8.11], [1.705, 2.851, 10.096], [3.3, 3.775, 10.761], [-1.718, 2.856, 10.097], [1.546, 0.972, 10.746], [-0.003, 5.496, 10.103], [-0.004, 3.651, 10.736], [4.968, 2.778, 14.122], [-0.029, 1.847, 12.428], [-1.07, 3.173, 14.4], [-0.479, 4.511, 15.217], [0.604, 1.052, 16.549], [3.082, 2.29, 16.308], [0.692, 3.813, 16.391], [-1.923, 2.057, 16.412], [1.382, 2.192, 17.481], [-0.107, 2.396, 18.651], [2.353, 3.73, 18.59], [2.278, 0.935, 18.582], [4.662, 2.274, 18.524], [-1.756, 2.34, 19.694], [-3.408, 2.316, 20.776], [-0.986, 3.777, 20.828], [-0.951, 0.935, 20.843], [1.5, 2.362, 20.603], [4.761, 2.361, 21.8]]}}], "notes_on_the_results": {"notes": ["at hole barriers under 0.90 eV the Fermi level is inside r²SCAN's own valence band, whose holes may hold the barrier up", "the search could add or remove atoms at the chemical potentials given, as if from a reservoir, and the interface energy includes what that gained; had the two crystals been their only source, with pure elements left over, the same cells would give 1.44 J/m², or less if those elements reacted in turn"]}, "run_times": ["structure search with the learned potential PET-MAD, 2 runs (85 to 139 atoms): 428 to 856 s each on 16 vCPUs (AMD EPYC).", "r²SCAN relaxation in our DFT code, 2 runs (85 to 139 atoms): 176 to 509 s each on 16 vCPUs (Intel Xeon).", "r²SCAN single point in our DFT code (139 atoms): 1,134 s on 16 vCPUs (Intel Xeon).", "r²SCAN single point in our DFT code (85 atoms): 156 s on 16 vCPUs (Intel Xeon)."]}